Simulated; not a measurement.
{"formula": "C7H18N2", "space_group": "Cmc2_1", "property": "refractive index and optical absorption", "method": {"name": "r²SCAN+rVV10 by independent particles, moved to HSE06's gap, without excitons, local fields, phonons or spin–orbit coupling", "program": "dft", "known_error": "In our tests on three crystals of molecules or rare-gas atoms the refractive index was 6 to 9% too high, partly because their relaxed cells are denser than the measured ones."}, "notes": ["The onsets rest on HSE06's gap, which is too narrow in such crystals, and leave out excitons, which lower a real edge and so take back much of that error, or reverse it. In our two tests, that gap lay 0.3 and 0.4 eV above the measured edge of absorption.", "Coordinates of k are in the reciprocal axes of the conventional cell.", "The remaining notes are on the crystal's structure and ground state.", "In a crystal of molecules, the gap in r²SCAN+rVV10 was typically 35 to 45% narrower than by G₀W₀ in our tests."], "structure": {"cell": {"a": 22.661, "b": 6.306, "c": 5.414}, "sites": [["C", "4a", 0, 0.2123, 0], ["C", "8b", 0.056, 0.2938, 0.1229], ["C", "8b", 0.1125, 0.205, 0.012], ["C", "8b", 0.1675, 0.2808, 0.148], ["H", "4a", 0, 0.0384, 0.0046], ["H", "4a", 0, 0.2567, 0.8039], ["H", "8b", 0.0545, 0.2531, 0.3201], ["H", "8b", 0.0569, 0.4676, 0.1144], ["H", "8b", 0.111, 0.0313, 0.0178], ["H", "8b", 0.1158, 0.2491, 0.8163], ["H", "8b", 0.1624, 0.2471, 0.3457], ["H", "8b", 0.171, 0.4537, 0.1325], ["H", "8b", 0.2315, 0.2263, 0.8848], ["H", "8b", 0.2224, 0.0285, 0.0792], ["N", "8b", 0.2234, 0.1895, 0.0661]], "relaxed_in": "r²SCAN+rVV10", "starting_structure": "a measured one from the Crystallography Open Database"}, "values": {"refractive_index_at_long_wavelengths": 1.6, "electronic_permittivity": 2.54, "refractive_index_at_589_nm": 1.61, "refractive_index_at_589_nm_by_polarisation": {"along a": 1.6, "along b": 1.6, "along c": 1.62}, "birefringence_at_long_wavelengths": 0.012, "birefringence_at_589_nm": 0.013, "abbe_number": 65, "onset_of_direct_absorption_at_1_per_μm_eV": 6.46, "onset_above_band_gap_eV": 0.33, "onset_of_direct_absorption_at_10_per_μm_eV": 7.46, "direct_absorption_at_589_nm_per_μm": 0, "efficiency_of_an_ideal_solar_cell_0.5_μm_thick_by_direct_absorption_percent": 0.0}, "ground_state": {"method": "r²SCAN+rVV10", "program": "dft", "energy_above_hull_meV_per_atom": 59, "magnetic_order": "none"}, "notes_on_the_results": {"notes": ["Every transition is moved up by 1.13 eV, which makes the least direct gap 6.34 eV, as in HSE06. The band gap in HSE06 is 6.12 eV, and without phonons nothing is absorbed between the two.", "The transition across r²SCAN+rVV10's least direct gap, at a point near k = (0.3, 0, 0), is weak: its Kane energy 2|p|²/m is 0.14 eV, as a mean over polarisations (0.06 along a, 0.00 along b and 0.36 along c). No transition at that point up to 3.0 eV higher has a mean Kane energy of 1 eV.", "Some polarisation reaches 1 per μm at 6.37 eV, and at 6.57 eV all of them do, a spread of 0.20 eV. By axis, it is first reached at 6.57 eV along a, 6.57 eV along b and 6.37 eV along c.", "Up to 13 eV, the mean ε₂, smoothed by 0.1 eV, has peaks of 0.53 at 7.6 eV, 2.0 at 9.2 eV, 2.0 at 10.1 eV and 2.9 at 11.7 eV.", "The remaining notes are on the crystal's structure and ground state.", "Its volume ends 10% smaller and its cell's c ends 7% shorter than in the measured structure from which it began. The calculation leaves out thermal and zero-point expansion."]}, "run_times": {"this_property": ["HSE06 single point with band energies (54 atoms, 12 k-points, bands at 7 k-points): 23 s on 16 vCPUs (AMD EPYC).", "r²SCAN+rVV10 single point with independent-particle optics (54 atoms, 48 k-points, 24-point k-mesh for the optics, 166 bands, k·p interpolation between the k-points): 25 s on 16 vCPUs (AMD EPYC).", "r²SCAN+rVV10 single point with independent-particle optics (54 atoms, 48 k-points, 1 k-point for the optics, 79 empty bands): 21 s on 16 vCPUs (AMD EPYC).", "Together these used 18 vCPU-minutes."]}}